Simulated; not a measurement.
{"formula": "Co2As2O7", "space_group": "P1", "property": "Bader charges", "method": {"name": "r²SCAN+U (U = 2.3 eV on Co), with Bader's analysis of the density", "program": "our DFT code", "known_error": "In our tests on over 100 crystals, our DFT code's and VASP's mean charges of an element differed by 0.01 e in the median, and by about 0.3 e at most, in perchlorates, where our DFT code's match a calculation with all the electrons."}, "notes": ["Sites are numbered by element in the order of the structure's list, and are given only where an element's atoms differ by 0.05 e or more.", "A Bader charge is not an oxidation state: in a salt it's usually smaller, and in an alloy it also counts how the atoms share the space.", "Our own script averages the atoms' charges, and gives any maximum of the density on a bond between two like atoms of a non-metal or metalloid to those atoms.", "The remaining notes are on the crystal's structure and ground state.", "The crystal's structure is within 0.1 Å of space group P-1.", "In our tests on oxides, the gap in r²SCAN with a U missed measured ones by 0.5 eV on average, and was about as often too wide as too narrow.", "r²SCAN+U can choose the wrong magnetic order, or give one to a crystal that really has none."], "values": {"mean_charges_e": {"Co": 1.49, "As": 2.88, "O": -1.25}, "charges_of_unlike_sites_e": {"O1": -1.25, "O2": -1.23, "O3": -1.23, "O4": -1.28, "O5": -1.24, "O6": -1.24, "O7": -1.26, "O8": -1.25, "O9": -1.24, "O10": -1.24, "O11": -1.29, "O12": -1.23, "O13": -1.23, "O14": -1.24}, "mean_basin_volumes_Å3": {"Co": 10.0, "As": 7.2, "O": 13.7}}, "structure": {"cell": {"a": 6.548, "b": 6.721, "c": 6.724, "alpha": 78.94, "beta": 70.34, "gamma": 70.32}, "sites": [["Co", "1a", 0, 0, 0], ["Co", "1a", 0.0049, 0.6166, 0.3827], ["Co", "1a", 0.5, 0.5014, 0.4991], ["Co", "1a", 0.5081, 0.1153, 0.8823], ["As", "1a", 0.0416, 0.5021, 0.8949], ["As", "1a", 0.4775, 0.6001, 0.9869], ["As", "1a", 0.5199, 0.0171, 0.3961], ["As", "1a", 0.9573, 0.1159, 0.4892], ["O", "1a", 0.0144, 0.6755, 0.0595], ["O", "1a", 0.1292, 0.5782, 0.6345], ["O", "1a", 0.1432, 0.2421, 0.9674], ["O", "1a", 0.2313, 0.1154, 0.463], ["O", "1a", 0.3708, 0.5368, 0.2468], ["O", "1a", 0.3862, 0.8592, 0.9157], ["O", "1a", 0.4457, 0.4493, 0.8316], ["O", "1a", 0.5613, 0.165, 0.5475], ["O", "1a", 0.6125, 0.7577, 0.4642], ["O", "1a", 0.6276, 0.0769, 0.1359], ["O", "1a", 0.7661, 0.5044, 0.9287], ["O", "1a", 0.8574, 0.3767, 0.4186], ["O", "1a", 0.8692, 0.0427, 0.7507], ["O", "1a", 0.991, 0.9415, 0.3229]], "relaxed_in": "r²SCAN+U (U = 2.3 eV on Co)", "starting_structure": "a calculated one from the Materials Project"}, "ground_state": {"method": "r²SCAN+U", "program": "our DFT code", "energy_above_hull_meV_per_atom": 20, "magnetic_order": "antiferromagnetic"}, "notes_on_the_results": {"notes": ["The remaining notes are on the crystal's structure and ground state.", "Another structure of this formula, a measured one (COD 2104872) in space group P-1 too but with its atoms arranged differently, lies 6 meV per atom below the crystal."]}, "run_times": {"this_property": ["Our DFT code, r²SCAN+U single point with Bader charges (44 atoms, 90 k-points, spin-polarised): 8.7 min on 16 vCPUs (Intel Xeon)."]}}